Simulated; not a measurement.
{"formula": "Sc2Te3", "space_group": "Fdd2", "property": "spin–orbit splittings at the band edges", "method": {"name": "r²SCAN with spin–orbit coupling", "program": "dft", "known_error": "In our tests on 11 semiconductors with no atom heavier than tellurium, r²SCAN's split-off energies were typically 5% under the measured ones (in Carrier and Wei, arXiv:cond-mat/0403409), while its gaps are usually too narrow, and its spin splittings have had only one test against measurement (Sakano et al., arXiv:1205.3005)."}, "notes": ["The bands, and so the gap, were made self-consistent with spin–orbit coupling, with no atom moved.", "Coordinates of k are in the reciprocal axes of the conventional cell.", "The remaining notes are on the crystal's structure and ground state.", "Without spin–orbit coupling, a narrow gap in r²SCAN+rVV10 of a compound of Sb, Te, Hg or Tl can be too wide as well as too narrow.", "With spin–orbit coupling a gap in r²SCAN+rVV10 is usually too narrow, so it needn't be nearer the real one than the gap without."], "caution": "Some of these results are doubtful; see the notes after them.", "values": {"r²SCAN_gap_without_the_coupling_eV": 0.61, "r²SCAN_gap_with_the_coupling_eV": 0.38, "valence_top_at": "near k = (0.1, 0.1, 0)", "conduction_bottom_at": "near k = (0.45, 0.01, 0.51)", "valence_spin_splitting_meV": 120, "valence_spin_splitting_coefficient_α_eV_Å": 1.7, "conduction_spin_splitting_meV": 3}, "structure": {"cell": {"a": 11.969, "b": 12.85, "c": 7.962}, "sites": [["Sc", "16b", 0.0473, 0.1323, 0], ["Te", "8a", 0, 0, 0.6984], ["Te", "16b", 0.0773, 0.1983, 0.351]], "relaxed_in": "r²SCAN+rVV10", "starting_structure": "a calculated one from the Alexandria database"}, "ground_state": {"method": "r²SCAN+rVV10", "program": "dft", "energy_above_hull_meV_per_atom": 96, "magnetic_order": "none"}, "notes_on_the_results": {"notes": ["r²SCAN's gap with the coupling, 0.38 eV, is well under HSE06's with spin–orbit coupling, 0.72, which can make the spin splittings many times too large.", "Without the coupling, neither edge is a threefold level that lies clear of the other bands, so no split-off energy is given.", "Spins at the valence edge: the band's two branches lie 124 meV apart. The edge lies 0.075 Å⁻¹ from Γ, where time reversal makes them meet, and 57 meV higher than the band there. Near Γ they part by 2αk, with a linear coefficient α of 1.73 eV Å along [1 0 0], 0.34 along [0 1 0], and next to nothing at right angles to both. The edge's offset is partly in a direction with less splitting, and parts the levels only as 0.056 Å⁻¹ would at the largest α. The spins keep mostly to one axis, along [0 1 0]. Their component along it makes up 100% of their squared length, with each direction of k weighted by its splitting squared. But the spin–orbit field that splits the branches keeps less to one axis than the spins do, since they follow it more fully along some axes than along others. The field's share, which is the largest α² over the sum of α² along α's three principal axes, is 96%, and counts as the overall share. Rashba's pattern makes up 52% of the spins' squared length, with the same weights.", "Spins at the conduction edge: the band's two branches lie 2.9 meV apart. The edge is a valley away from the k-points at which time reversal makes them meet, so it has no linear coefficient. Of such points the band comes nearest to the edge at the zone-boundary point k = (0.5, 0.5, 0.5), 8.7 meV higher, near which its branches part by 2αk, with α of 0.11 eV Å roughly along [3 0 −1] and next to nothing across it.", "The remaining notes are on the crystal's structure and ground state.", "The crystal lies 96 meV per atom above another structure of this formula, a measured one (COD 9008008) in space group Fddd."]}, "run_times": {"this_property": ["r²SCAN single point, 2 runs (10 atoms): 17 s (32 k-points) and 45 s (189 k-points) on 4 vCPUs (Intel Xeon).", "r²SCAN single point with band energies (10 atoms, 72 k-points, bands at 72 k-points): 9 s on 16 vCPUs (AMD EPYC).", "r²SCAN single point with band energies, 2 runs (10 atoms, 72 k-points): 20 s (bands at 30 k-points) and 25 s (bands at 19 k-points) on 4 vCPUs (Intel Xeon).", "r²SCAN+SOC single point with band energies (10 atoms, 45 k-points, with a search for the band edges over many further k-points): 62 s on 16 vCPUs (Intel Xeon).", "Together these used 26 vCPU-minutes."]}}